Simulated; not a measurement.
{"material": "amorphous SiO₂/largely crystalline HfO₂ with an oxide layer of 75% Ge and 25% In", "family": "dipole layers between amorphous silica and largely crystalline hafnia", "design": {"dopant": "In", "codopant": "Ge", "share": 75}, "added_cations_1e14_per_cm2": {"Ge": 5.44, "In": 1.81}, "method": "Learned potentials made this structure. NEP89 quenched the two films, and PET-MAD relaxed them, and then, with every mass set to 25 u, melted the middle of the stack at 5000 K, held it at 3200 K for 4.5 ps, cooled it to 1400 K in 9 ps and then to 100 K, and relaxed it. r²SCAN at 500 eV (PAW, Γ point, dipole correction) then relaxed it for up to 12 steps, towards 0.12 eV/Å. Atoms tagged 0 stayed where the potentials put them, and those tagged 2 moved as one body. The undoped stacks' and crystalline oxides' values were calculated beforehand in the DFT code, with the same PAW files. A threshold shift is the vacuum step of a blank, which is the same stack with a layer of HfO₂, less this stack's.", "check_against_measurements": "This method missed its check: for six elements, differences between mean shifts were 0.32 V off, where 0.25 was allowed and predicting no change gives 0.44. That supports a large change's direction, and not its size. The other quantities are unchecked. No measured shift was compared for Ge. No measured shift was compared for In.", "limits": "There is no silicon channel, gate metal or fixed charge, and the layer was put at the interface by hand. The potentials have no explicit long-range electrostatics. PET-MAD's energies favour large dipoles more than r²SCAN's do, so it probably exaggerates differences between layers. The slab's free faces can set its gap. The melt's height is fixed by an assumed volume for each oxide, which the added thickness mostly repeats.", "note": "This is one small glass. Its step scatters from glass to glass by 0.6 to 1.2 V, depending on the layer, so only the mean of many is a prediction. A state's shares are as the DFT code divides it among the atoms, and another division would give other shares.", "zero_of_the_shifts": "The blank only adds HfO₂ to HfO₂, which should shift nothing, yet its vacuum step lies 0.26 ± 0.05 V from that of the stack with no layer, for an unknown cause. So the zero of these shifts is unsure by about that much, and those from the blank were mostly more negative than the measured ones. This layer's mean shift is negative from the blank and positive from the stack with no layer, so the calculation doesn't show which way it moves a threshold.", "threshold_shift_of_all_cells_V": {"mean": -0.107, "standard_error": 0.071, "cells": 124, "mean_from_the_stack_with_no_layer": 0.168}, "r2SCAN": {"vacuum_step_hafnia_less_silica_eV": -0.866, "slab_gap_eV": 3.488, "highest_filled_state_shares": {"Si": 0.0, "O": 0.95, "Hf": 0.05, "Ge": 0.0, "In": 0.0}, "lowest_empty_state_shares": {"Si": 0.04, "O": 0.59, "Hf": 0.07, "Ge": 0.15, "In": 0.15}, "threshold_shift_V": -0.538, "largest_force_left_eV_per_angstrom": 0.11, "dopants": {"Ge": {"effective_coordination_number": 4.1, "oxygen_bond_angstrom": 1.763, "share_of_its_oxygens_on_Si": 0.38, "share_of_its_oxygens_on_Hf": 0.48}, "In": {"effective_coordination_number": 4.68, "oxygen_bond_angstrom": 2.114, "share_of_its_oxygens_on_Si": 0.27, "share_of_its_oxygens_on_Hf": 0.64}}, "Si_O_Si_bridges": 40, "oxygens_on_one_Si": 16, "O_O_bonds": 0}, "structure_from_the_learned_potentials": {"cell_angstrom": [10.5, 10.5, 29.0], "elements": "Si O Si O O Si Si O Si O O O O Si O Si O O O O Si O Si O O Si Si Si O O O O Si O O Si O O O Si O O O Si O Si O O O O O O O Si Si O O O O O O O Si Si Si O Si O O Si O O O Hf O O O Hf Hf O Hf O O O O O O O O O O Hf O O O Hf O O O Hf O O O O O Hf O O O Hf O Hf O Hf Hf O Hf O O O O O Hf Hf O Hf Hf O O O Hf O Hf Hf O O Hf O O O Hf O Hf Hf Ge O Ge O O Ge In O O Ge O O Ge O In O O O O Ge O O O", "tags": "00001100011011111111101000011110101011010100110101001100111000000000110012211121221212212221111111212211222122122122121112221111221221122122211111111111111111111111111", "positions_angstrom": [[4.75, 7.036, 8.621], [2.42, 5.132, 5.875], [0.911, 1.338, 6.14], [9.968, 1.146, 5.371], [8.037, 9.519, 10.904], [7.318, 5.624, 9.282], [4.015, 5.354, 6.253], [6.361, 6.863, 8.831], [9.177, 10.267, 5.804], [9.983, 8.25, 9.444], [8.018, 1.365, 12.217], [8.077, 5.046, 7.974], [10.229, 1.104, 13.529], [4.337, 0.546, 10.978], [6.387, 4.577, 10.116], [2.744, 7.019, 13.864], [2.57, 4.182, 10.488], [9.288, 5.952, 12.87], [4.56, 0.681, 9.375], [1.969, 8.654, 9.744], [1.487, 4.669, 9.396], [4.184, 5.686, 7.862], [3.031, 8.275, 10.928], [8.884, 2.545, 8.086], [4.571, 6.675, 5.465], [6.017, 2.934, 6.228], [1.333, 4.062, 6.469], [7.256, 0.492, 11.121], [2.504, 7.554, 12.313], [9.365, 8.013, 16.628], [3.506, 9.747, 11.393], [9.097, 10.41, 7.444], [9.11, 2.185, 13.077], [2.568, 8.235, 5.484], [3.705, 1.94, 11.427], [8.727, 3.839, 7.113], [1.002, 9.161, 14.103], [7.097, 1.206, 9.681], [7.56, 3.459, 6.023], [8.957, 6.466, 17.229], [10.188, 4.301, 6.475], [7.125, 4.354, 12.687], [1.618, 2.688, 5.634], [0.97, 7.788, 8.837], [1.443, 6.261, 9.027], [9.634, 9.519, 10.364], [4.386, 8.223, 7.561], [0.109, 9.465, 11.624], [6.209, 0.022, 7.48], [9.788, 0.548, 9.807], [0.701, 8.116, 7.302], [10.209, 9.089, 5.284], [0.036, 4.435, 10.076], [3.343, 3.486, 11.733], [6.171, 10.5, 5.85], [0.667, 1.459, 7.74], [8.478, 6.023, 10.376], [5.777, 0.271, 11.7], [4.097, 7.361, 10.08], [5.818, 1.536, 5.388], [7.659, 10.104, 5.274], [1.819, 3.884, 7.99], [4.148, 8.184, 5.938], [5.887, 1.155, 8.59], [1.2, 8.951, 5.998], [4.926, 4.071, 5.835], [9.696, 1.158, 8.33], [5.078, 9.391, 5.349], [9.701, 3.393, 12.207], [6.066, 5.032, 11.68], [1.77, 10.483, 6.01], [5.759, 2.565, 7.799], [5.19, 4.491, 18.28], [4.482, 2.479, 23.302], [0.482, 9.482, 21.713], [1.772, 8.913, 17.692], [7.467, 6.321, 17.825], [6.274, 6.052, 19.375], [7.148, 7.729, 22.199], [8.733, 9.053, 13.699], [4.485, 5.978, 23.301], [3.339, 0.73, 23.724], [8.762, 1.609, 17.147], [5.781, 7.727, 23.671], [8.536, 2.853, 14.472], [0.484, 5.981, 21.713], [5.732, 9.481, 21.715], [0.865, 3.312, 15.293], [0.529, 4.229, 23.668], [8.258, 2.479, 21.91], [8.26, 5.979, 21.908], [0.213, 2.054, 16.625], [6.435, 4.115, 15.627], [7.262, 0.165, 15.46], [2.019, 4.296, 20.095], [1.201, 5.948, 19.319], [9.606, 9.84, 18.887], [6.945, 9.428, 17.937], [8.588, 4.229, 23.721], [5.858, 9.337, 19.513], [5.73, 2.48, 21.715], [3.34, 7.73, 23.723], [3.845, 2.212, 19.121], [0.325, 3.145, 18.263], [0.479, 2.478, 21.71], [9.734, 2.478, 23.298], [3.338, 4.23, 23.726], [1.71, 0.634, 20.075], [5.78, 4.228, 23.671], [9.737, 9.478, 23.302], [6.539, 0.774, 20.001], [9.733, 5.978, 23.298], [0.532, 0.73, 23.67], [8.147, 4.959, 14.348], [1.897, 4.229, 22.197], [3.01, 9.48, 21.911], [1.821, 2.477, 19.336], [5.733, 5.978, 21.714], [4.813, 6.308, 16.338], [7.04, 7.78, 20.134], [4.196, 9.849, 18.268], [8.591, 0.731, 23.726], [4.484, 9.479, 23.3], [7.147, 0.729, 22.2], [1.674, 7.721, 20.095], [0.85, 9.462, 19.532], [3.593, 7.805, 17.42], [6.918, 4.203, 20.074], [3.008, 2.48, 21.912], [3.011, 5.978, 21.911], [5.786, 2.603, 19.523], [5.78, 0.731, 23.672], [1.897, 0.728, 22.196], [0.735, 8.655, 15.968], [5.801, 1.966, 17.54], [8.259, 9.48, 21.917], [1.899, 7.729, 22.197], [4.784, 7.443, 19.0], [8.59, 7.726, 23.725], [0.531, 7.73, 23.669], [7.146, 4.229, 22.197], [2.606, 7.835, 15.337], [3.986, 1.051, 17.318], [8.6, 10.042, 17.192], [5.716, 9.968, 15.048], [9.194, 5.446, 16.002], [10.191, 9.863, 13.258], [4.288, 6.533, 13.825], [9.998, 6.254, 18.452], [2.252, 4.089, 14.642], [7.599, 7.77, 12.635], [6.181, 6.642, 11.785], [1.801, 5.725, 14.178], [9.465, 4.948, 11.394], [2.027, 1.476, 17.399], [5.162, 8.594, 16.075], [4.984, 4.585, 16.548], [2.424, 6.244, 17.845], [7.154, 2.198, 15.974], [2.498, 3.342, 13.099], [7.082, 6.66, 14.57], [4.519, 0.682, 15.383], [3.578, 3.759, 15.834], [5.472, 7.266, 14.864], [5.829, 8.803, 13.729], [10.494, 10.463, 16.226], [4.616, 4.41, 12.014]]}, "structure_after_r2SCAN": {"cell_angstrom": [10.5, 10.5, 29.0], "elements": "Si O Si O O Si Si O Si O O O O Si O Si O O O O Si O Si O O Si Si Si O O O O Si O O Si O O O Si O O O Si O Si O O O O O O O Si Si O O O O O O O Si Si Si O Si O O Si O O O Hf O O O Hf Hf O Hf O O O O O O O O O O Hf O O O Hf O O O Hf O O O O O Hf O O O Hf O Hf O Hf Hf O Hf O O O O O Hf Hf O Hf Hf O O O Hf O Hf Hf O O Hf O O O Hf O Hf Hf Ge O Ge O O Ge In O O Ge O O Ge O In O O O O Ge O O O", "tags": "00001100011011111111101000011110101011010100110101001100111000000000110012211121221212212221111111212211222122122122121112221111221221122122211111111111111111111111111", "positions_angstrom": [[4.75, 7.036, 8.621], [2.42, 5.132, 5.875], [0.911, 1.338, 6.14], [9.968, 1.146, 5.371], [8.04, 9.518, 10.876], [7.326, 5.627, 9.276], [4.015, 5.354, 6.253], [6.361, 6.863, 8.831], [9.177, 10.267, 5.804], [9.979, 8.245, 9.427], [8.079, 1.361, 12.177], [8.077, 5.046, 7.974], [10.304, 1.047, 13.476], [4.341, 0.551, 10.985], [6.407, 4.551, 10.074], [2.84, 7.017, 13.836], [2.627, 4.218, 10.471], [9.386, 5.96, 12.823], [4.569, 0.682, 9.382], [1.98, 8.652, 9.736], [1.517, 4.675, 9.392], [4.184, 5.686, 7.862], [3.047, 8.27, 10.917], [8.884, 2.545, 8.086], [4.571, 6.675, 5.465], [6.017, 2.934, 6.228], [1.333, 4.062, 6.469], [7.27, 0.496, 11.112], [2.548, 7.517, 12.286], [9.556, 7.962, 16.568], [3.537, 9.731, 11.389], [9.097, 10.41, 7.444], [9.203, 2.145, 13.029], [2.568, 8.235, 5.484], [3.656, 1.922, 11.42], [8.727, 3.839, 7.113], [1.063, 9.055, 14.033], [7.108, 1.2, 9.666], [7.56, 3.459, 6.023], [9.146, 6.414, 17.15], [10.188, 4.301, 6.475], [7.255, 4.333, 12.593], [1.618, 2.688, 5.634], [0.97, 7.788, 8.837], [1.45, 6.264, 9.02], [9.637, 9.519, 10.343], [4.386, 8.223, 7.561], [0.123, 9.431, 11.587], [6.209, 0.022, 7.48], [9.803, 0.552, 9.806], [0.701, 8.116, 7.302], [10.209, 9.089, 5.284], [0.067, 4.424, 10.06], [3.372, 3.485, 11.716], [6.171, 10.5, 5.85], [0.667, 1.459, 7.74], [8.503, 6.0, 10.361], [5.791, 0.32, 11.707], [4.105, 7.351, 10.074], [5.818, 1.536, 5.388], [7.659, 10.104, 5.274], [1.819, 3.884, 7.99], [4.148, 8.184, 5.938], [5.887, 1.155, 8.59], [1.2, 8.951, 5.998], [4.926, 4.071, 5.835], [9.696, 1.158, 8.33], [5.078, 9.391, 5.349], [9.797, 3.374, 12.192], [6.124, 4.988, 11.648], [1.77, 10.483, 6.01], [5.759, 2.565, 7.799], [5.379, 4.417, 18.209], [4.784, 2.374, 23.208], [0.783, 9.378, 21.62], [1.988, 8.882, 17.642], [7.663, 6.245, 17.748], [6.492, 5.952, 19.309], [7.45, 7.624, 22.106], [8.771, 9.015, 13.644], [4.786, 5.873, 23.207], [3.64, 0.625, 23.63], [8.921, 1.56, 17.081], [6.082, 7.623, 23.578], [8.625, 2.812, 14.413], [0.786, 5.876, 21.62], [6.034, 9.377, 21.622], [0.964, 3.313, 15.303], [0.831, 4.124, 23.575], [8.56, 2.374, 21.817], [8.562, 5.874, 21.815], [0.377, 2.016, 16.626], [6.552, 4.052, 15.556], [7.403, 0.102, 15.404], [2.29, 4.217, 20.007], [1.405, 5.848, 19.247], [9.85, 9.834, 18.802], [7.178, 9.299, 17.862], [8.89, 4.124, 23.628], [6.1, 9.23, 19.44], [6.031, 2.375, 21.621], [3.642, 7.625, 23.629], [4.061, 2.121, 19.082], [0.472, 3.049, 18.3], [0.78, 2.373, 21.617], [10.035, 2.373, 23.205], [3.639, 4.125, 23.633], [1.993, 0.509, 19.997], [6.081, 4.123, 23.577], [10.038, 9.373, 23.208], [6.795, 0.677, 19.905], [10.035, 5.873, 23.205], [0.834, 0.625, 23.577], [8.255, 4.917, 14.301], [2.198, 4.124, 22.104], [3.312, 9.375, 21.818], [2.012, 2.385, 19.316], [6.034, 5.874, 21.62], [4.946, 6.253, 16.274], [7.291, 7.669, 20.048], [4.425, 9.775, 18.231], [8.892, 0.626, 23.632], [4.786, 9.375, 23.207], [7.448, 0.624, 22.107], [1.916, 7.619, 20.002], [1.071, 9.373, 19.471], [3.797, 7.753, 17.4], [7.162, 4.096, 19.979], [3.309, 2.375, 21.819], [3.313, 5.873, 21.818], [6.02, 2.497, 19.452], [6.082, 0.626, 23.579], [2.198, 0.624, 22.103], [0.921, 8.62, 15.933], [5.978, 1.867, 17.475], [8.56, 9.375, 21.824], [2.2, 7.624, 22.104], [5.009, 7.36, 18.945], [8.891, 7.622, 23.632], [0.833, 7.626, 23.576], [7.448, 4.124, 22.104], [2.797, 7.88, 15.278], [4.155, 0.973, 17.299], [8.797, 9.993, 17.132], [5.859, 9.902, 14.993], [9.343, 5.41, 15.903], [10.249, 9.8, 13.235], [4.366, 6.479, 13.766], [10.218, 6.191, 18.346], [2.334, 4.115, 14.643], [7.678, 7.702, 12.576], [6.218, 6.597, 11.751], [1.867, 5.763, 14.238], [9.494, 4.921, 11.379], [2.204, 1.44, 17.365], [5.35, 8.528, 16.034], [5.115, 4.533, 16.486], [2.615, 6.184, 17.774], [7.294, 2.129, 15.91], [2.512, 3.415, 13.072], [7.169, 6.586, 14.501], [4.662, 0.607, 15.351], [3.687, 3.742, 15.778], [5.566, 7.21, 14.794], [5.911, 8.746, 13.661], [10.694, 10.431, 16.158], [4.707, 4.313, 12.01]]}, "run_times": ["melt and quench of 2 cells with the learned potential PET-MAD, 64 runs (167 atoms): 2,345 to 8,513 s each on 4 vCPUs (AMD EPYC, Intel Xeon).", "r²SCAN relaxation, 126 runs (167 atoms): 116 to 744 s each on 16 vCPUs (AMD EPYC, Intel Xeon).", "HSE06 single point, 4 runs (167 atoms): 436 to 985 s each on 16 vCPUs (AMD EPYC, Intel Xeon).", "r²SCAN relaxation (167 atoms): 988 s on 16 vCPUs (Intel Xeon)."]}